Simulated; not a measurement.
{"formula": "Ca4PdAu2", "space_group": "R-3m", "property": "Mössbauer parameters", "of": {"nucleus": "197Au"}, "method": {"name": "r²SCAN", "program": "dft", "known_error": "Those of linear gold(I) were 11 to 38% too small, and those of square-planar gold(III) up to 1.9 mm/s off, most of all where the measured one is near zero."}, "notes": ["Spin–orbit coupling is left out, which can move the gradients at and beside Au. In our tests it moved some heavy elements' by next to nothing, and Bi's in Bi₂Se₃ by over half.", "The line was fitted to shifts from −1.47 to +2.45 mm/s, so one outside that range may be further off."], "structure": {"cell": {"a": 5.033, "c": 24.916}, "sites": [["Ca", "6c", 0, 0, 0.1238], ["Ca", "6c", 0, 0, 0.3734], ["Pd", "3a", 0, 0, 0], ["Au", "6c", 0, 0, 0.2496]], "relaxed_in": "r²SCAN", "starting_structure": "a calculated one from the Alexandria database"}, "values": {"sites": {"Au": {"isomer_shift_mm_per_s": null, "quadrupole_splitting_mm_per_s": -0.55, "Vzz_1e21_V_per_m2": -5.23, "asymmetry": 0, "Vzz_axis": "along c (towards a neighbouring Ca)"}}}, "ground_state": {"method": "r²SCAN", "program": "dft", "energy_above_hull_meV_per_atom": 44, "magnetic_order": "none"}, "notes_on_the_results": {"notes": ["The parameters are for atoms at rest. Velocities are for the γ ray of 77.3 keV. The splitting has the sign of eQVzz, for the ground level's tabulated quadrupole moment Q of +547 mb (Stone, IAEA, INDC(NDS)-0833, 2021).", "At Au the isomer shift comes out as +7.13 mm/s.", "By Löwdin's projections in the DFT code, Au's d orbitals hold 9.69 electrons, and dxy + dx²−y² − (dxz + dyz)/2 − dz² is 0.00, with z along the axis of Vzz. These counts move charge from anions to cations, so they compare only between sites with like neighbours, and to about 0.03 electron. A positive imbalance makes Vzz more positive, but uneven p orbitals, which aren't counted, often outweigh it.", "The isomer shift is against a source in Pt, from the density at the nucleus by a straight line that is fitted to the measured shifts of 12 sites. It misses those by nearly a fifth of their range, so the shift isn't given as a value."]}, "run_times": {"this_property": ["r²SCAN single point with electric field gradients (7 atoms, 2,048 k-points): 95 s on 4 vCPUs (Intel Xeon).", "r²SCAN single point with electric field gradients on a coarser k-mesh as a check (7 atoms, 1,323 k-points): 49 s on 4 vCPUs (Intel Xeon).", "r²SCAN single point (7 atoms, 500 k-points): 19 s on 4 vCPUs (AMD EPYC).", "Together these used 11 vCPU-minutes."]}}